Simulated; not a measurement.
{"material": "amorphous Ga₀.₈Al₀.₂O₁.₅ on GaAs", "family": "amorphous insulators on silicon, germanium and other cubic channels", "design": {"channel": "GaAs", "host": "Ga", "guest": "Al", "share": 0.2, "nitrogen": 0}, "what": "one cell of amorphous Ga₀.₈Al₀.₂O₁.₅", "formula": "Al10Ga40O75", "method": "Quenched from the melt with the learned potential PET-MAD, which also gave the vibrations, and relaxed with its cell in r²SCAN (our DFT code). The gap with vibrations is from one snapshot, so its difference from the gap at rest is noisy. A gap is at Γ. It passes over one filled level for every 20 anions, and up to as many empty ones that are spread over fewer than ten atoms. The optical permittivity is from r²SCAN in VASP.", "check_against_measurements": {"summary": "This method failed its check, against internal photoemission from one group on 12 channels and photoemission from seven groups on silicon. Between channels, a change in the insulator's conduction edge over the channel's valence edge was 0.68 eV off (root mean square), where 0.5 was allowed and predicting no change gives 0.70. A change of insulator was 0.69 eV off for electrons, against 0.64, and 0.87 for holes, against 0.92. Without silica, both were about twice as far off as predicting no change. Against internal photoemission, the conduction edges of insulators other than silica lay 0.5 eV too low on silicon, on average, and 0.5 eV too high on germanium. Barriers for holes were 0.7 eV too high on average, and Al₂O₃'s and HfO₂'s on silicon 0.9 to 2.3 eV too high. Nine of the alloy channels weren't compared, SiGe among them. The channel's gap, which the barrier for electrons subtracts, is unchecked, as are the density, the permittivity and the bonds.", "properties": {}}, "caveats": ["By our own rule, a cell is partly crystallised if its cations' strongest Bragg peak is over half a perfect crystal's. Glassy ones have 0.15 to 0.4 of it, and some lie between.", "The hybrid's gaps of these glasses can miss those of real films by about 2 eV either way. Silica's is 9.9 eV against a measured 8.9 (Afanas'ev and Stesmans, 2000)."], "quench_ps": 14.7, "partly_crystallised": false, "density_g_cm3": 4.635, "optical_permittivity_zz": 3.275, "gap_ev": {"r2scan": 2.667, "hse06": 3.819, "dielectric_dependent_pbe0": 5.117, "dielectric_dependent_pbe0_with_vibrations": 4.735}, "cations": {"Al": {"anions_around": 4.4, "median_bond_angstrom": 1.796}, "Ga": {"anions_around": 4.4, "median_bond_angstrom": 1.888}}, "largest_force_left_ev_angstrom": 0.052, "structure_from_learned_potential": {"lattice_angstrom": [[11.545, 0.0, 0.0], [0.0, 11.545, 0.0], [0.0, 0.0, 11.545]], "sites_fractional": [["Al", 0.5598, 0.7628, 0.0738], ["O", 0.1608, 0.1149, 0.1048], ["O", 0.6785, 0.7273, 0.1841], ["O", 0.0959, 0.7879, 0.9069], ["Ga", 0.3508, 0.7405, 0.6683], ["O", 0.3749, 0.1043, 0.0137], ["O", 0.107, 0.503, 0.1029], ["Al", 0.3293, 0.7869, 0.2292], ["O", 0.799, 0.0945, 0.8671], ["Ga", 0.6312, 0.3745, 0.0867], ["Ga", 0.275, 0.2464, 0.5853], ["O", 0.0617, 0.2662, 0.4833], ["O", 0.5829, 0.5227, 0.1313], ["Al", 0.4221, 0.2731, 0.3301], ["O", 0.7445, 0.5748, 0.7399], ["Ga", 0.8276, 0.9736, 0.396], ["O", 0.8731, 0.7787, 0.7707], ["O", 0.0724, 0.0463, 0.8975], ["O", 0.6513, 0.3502, 0.7458], ["O", 0.8977, 0.6328, 0.5365], ["O", 0.9263, 0.5962, 0.949], ["Ga", 0.0138, 0.5317, 0.4782], ["O", 0.2063, 0.7468, 0.1512], ["Ga", 0.2443, 0.3371, 0.8412], ["O", 0.7284, 0.5185, 0.4023], ["Ga", 0.9998, 0.7965, 0.3019], ["O", 0.7017, 0.068, 0.4285], ["O", 0.916, 0.1188, 0.0746], ["Ga", 0.7306, 0.5918, 0.085], ["O", 0.9601, 0.7114, 0.1627], ["Al", 0.4014, 0.2447, 0.054], ["Ga", 0.667, 0.8754, 0.2344], ["O", 0.4461, 0.7091, 0.1697], ["Al", 0.5824, 0.4686, 0.4457], ["Ga", 0.498, 0.751, 0.4392], ["O", 0.5365, 0.4993, 0.5987], ["Ga", 0.6985, 0.2592, 0.6183], ["Ga", 0.1501, 0.5225, 0.6853], ["O", 0.6346, 0.3151, 0.4833], ["O", 0.5669, 0.8782, 0.3625], ["Ga", 0.9031, 0.9681, 0.1147], ["Ga", 0.7736, 0.6712, 0.4466], ["Ga", 0.6798, 0.2198, 0.3495], ["O", 0.4334, 0.0415, 0.5254], ["O", 0.2907, 0.6054, 0.7117], ["Ga", 0.2349, 0.6056, 0.0955], ["O", 0.4996, 0.0182, 0.7989], ["Ga", 0.1793, 0.0002, 0.2153], ["O", 0.848, 0.8096, 0.3827], ["Ga", 0.542, 0.0275, 0.4183], ["O", 0.5007, 0.6874, 0.7725], ["O", 0.5677, 0.9197, 0.1175], ["O", 0.0525, 0.6615, 0.7119], ["O", 0.6451, 0.1171, 0.6619], ["Ga", 0.8952, 0.6295, 0.6986], ["O", 0.7927, 0.9737, 0.2341], ["Ga", 0.1576, 0.2294, 0.367], ["O", 0.3499, 0.2685, 0.1983], ["Al", 0.9257, 0.207, 0.4746], ["O", 0.6531, 0.7193, 0.5394], ["O", 0.4278, 0.2466, 0.6526], ["O", 0.3189, 0.5087, 0.1902], ["Ga", 0.2318, 0.3768, 0.1508], ["O", 0.4107, 0.426, 0.8303], ["Al", 0.4929, 0.8611, 0.8239], ["O", 0.8736, 0.8583, 0.0004], ["Ga", 0.9834, 0.7329, 0.0078], ["Ga", 0.9422, 0.1508, 0.9035], ["O", 0.52, 0.6067, 0.3848], ["O", 0.7183, 0.4551, 0.9752], ["O", 0.8883, 0.4017, 0.8119], ["O", 0.23, 0.3664, 0.6767], ["O", 0.5398, 0.2748, 0.0194], ["O", 0.8412, 0.2547, 0.3594], ["O", 0.1344, 0.4601, 0.8455], ["O", 0.0077, 0.2056, 0.7563], ["O", 0.1049, 0.8483, 0.4349], ["O", 0.2816, 0.3328, 0.0024], ["O", 0.0666, 0.6528, 0.339], ["O", 0.6534, 0.8793, 0.8156], ["O", 0.9647, 0.4614, 0.345], ["Ga", 0.6712, 0.0416, 0.8031], ["Ga", 0.2571, 0.7999, 0.9245], ["O", 0.4585, 0.826, 0.9685], ["Ga", 0.496, 0.3811, 0.7046], ["Ga", 0.1877, 0.7063, 0.4338], ["Ga", 0.9943, 0.5587, 0.2131], ["O", 0.2402, 0.1726, 0.8349], ["O", 0.1622, 0.0699, 0.3592], ["O", 0.031, 0.9284, 0.2096], ["Ga", 0.4816, 0.0945, 0.6612], ["Ga", 0.3871, 0.5797, 0.8391], ["O", 0.1957, 0.1055, 0.5994], ["O", 0.1661, 0.5752, 0.521], ["O", 0.4397, 0.8092, 0.5704], ["O", 0.8419, 0.511, 0.1711], ["O", 0.5267, 0.16, 0.3242], ["O", 0.0072, 0.4557, 0.6248], ["O", 0.0015, 0.2991, 0.9862], ["O", 0.8537, 0.2663, 0.5974], ["O", 0.3285, 0.7435, 0.3743], ["Al", 0.7443, 0.4441, 0.8288], ["Ga", 0.1057, 0.9958, 0.5051], ["O", 0.0764, 0.9409, 0.672], ["O", 0.301, 0.6445, 0.9544], ["Ga", 0.0333, 0.8161, 0.7593], ["O", 0.2593, 0.9338, 0.9997], ["Ga", 0.4147, 0.9618, 0.068], ["O", 0.331, 0.9397, 0.2144], ["Ga", 0.0356, 0.2154, 0.1165], ["Ga", 0.7675, 0.7996, 0.8905], ["Ga", 0.8125, 0.4147, 0.3024], ["Al", 0.9549, 0.3312, 0.6932], ["O", 0.6716, 0.6997, 0.9724], ["O", 0.9456, 0.0508, 0.4711], ["O", 0.3325, 0.844, 0.7854], ["O", 0.4894, 0.4073, 0.3375], ["O", 0.3021, 0.2696, 0.4278], ["Al", 0.2191, 0.0785, 0.9631], ["O", 0.6969, 0.3246, 0.2241], ["Ga", 0.9999, 0.454, 0.9342], ["O", 0.1098, 0.3023, 0.2306], ["Ga", 0.6111, 0.6311, 0.6645], ["Ga", 0.1208, 0.0898, 0.7446], ["Ga", 0.4706, 0.5519, 0.2407]]}, "structure_after_r2scan": {"lattice_angstrom": [[11.478, 0.016, 0.218], [0.016, 11.393, -0.008], [0.218, -0.008, 11.672]], "sites_fractional": [["Al", 0.5637, 0.7621, 0.0728], ["O", 0.1594, 0.1201, 0.0999], ["O", 0.684, 0.7268, 0.1775], ["O", 0.0929, 0.783, 0.9069], ["Ga", 0.3447, 0.7474, 0.6738], ["O", 0.3751, 0.1024, 0.0037], ["O", 0.1174, 0.51, 0.1102], ["Al", 0.3418, 0.7979, 0.243], ["O", 0.7932, 0.0982, 0.8716], ["Ga", 0.6347, 0.368, 0.088], ["Ga", 0.277, 0.246, 0.5793], ["O", 0.0609, 0.265, 0.4765], ["O", 0.5883, 0.5193, 0.1324], ["Al", 0.4219, 0.273, 0.3233], ["O", 0.738, 0.5766, 0.7402], ["Ga", 0.8264, 0.9706, 0.396], ["O", 0.8724, 0.782, 0.7716], ["O", 0.0719, 0.0434, 0.8964], ["O", 0.6455, 0.3517, 0.7426], ["O", 0.8964, 0.6276, 0.5373], ["O", 0.9147, 0.5944, 0.957], ["Ga", 0.0183, 0.5281, 0.4768], ["O", 0.2113, 0.7553, 0.1836], ["Ga", 0.2433, 0.3371, 0.8398], ["O", 0.7281, 0.5173, 0.4008], ["Ga", 0.008, 0.7966, 0.3002], ["O", 0.6981, 0.0652, 0.4309], ["O", 0.9146, 0.1202, 0.0745], ["Ga", 0.738, 0.5871, 0.0794], ["O", 0.9705, 0.7103, 0.1645], ["Al", 0.4003, 0.2437, 0.0492], ["Ga", 0.6669, 0.8747, 0.2313], ["O", 0.4496, 0.7111, 0.1731], ["Al", 0.5806, 0.4683, 0.4448], ["Ga", 0.5001, 0.7516, 0.446], ["O", 0.5333, 0.5024, 0.5971], ["Ga", 0.6958, 0.2604, 0.6145], ["Ga", 0.15, 0.5199, 0.6821], ["O", 0.6336, 0.3144, 0.4819], ["O", 0.5628, 0.8771, 0.3591], ["Ga", 0.9034, 0.9684, 0.1168], ["Ga", 0.7775, 0.6683, 0.4455], ["Ga", 0.6798, 0.2162, 0.3485], ["O", 0.4301, 0.0393, 0.5296], ["O", 0.283, 0.6124, 0.7209], ["Ga", 0.2412, 0.6182, 0.114], ["O", 0.4973, 0.0177, 0.7985], ["Ga", 0.1818, 0.9986, 0.2038], ["O", 0.8519, 0.8066, 0.3814], ["Ga", 0.5377, 0.0268, 0.4179], ["O", 0.4974, 0.6886, 0.7776], ["O", 0.5737, 0.9209, 0.1142], ["O", 0.0466, 0.6554, 0.7136], ["O", 0.6467, 0.1156, 0.6622], ["Ga", 0.8889, 0.6331, 0.6954], ["O", 0.7921, 0.9744, 0.2373], ["Ga", 0.1591, 0.229, 0.3589], ["O", 0.3505, 0.2692, 0.1942], ["Al", 0.9248, 0.206, 0.47], ["O", 0.6555, 0.7203, 0.5391], ["O", 0.4286, 0.246, 0.6471], ["O", 0.3244, 0.5102, 0.1947], ["Ga", 0.2322, 0.3824, 0.1474], ["O", 0.4054, 0.4282, 0.8294], ["Al", 0.4935, 0.8594, 0.8263], ["O", 0.8705, 0.8575, 0.0043], ["Ga", 0.9786, 0.7302, 0.0101], ["Ga", 0.939, 0.1492, 0.9053], ["O", 0.5202, 0.6074, 0.3861], ["O", 0.7231, 0.4475, 0.9737], ["O", 0.8844, 0.4037, 0.804], ["O", 0.2361, 0.368, 0.6743], ["O", 0.5427, 0.2704, 0.0197], ["O", 0.8419, 0.2503, 0.3567], ["O", 0.1299, 0.4586, 0.843], ["O", 0.0051, 0.2025, 0.7563], ["O", 0.1051, 0.8495, 0.4317], ["O", 0.2802, 0.3314, 0.9999], ["O", 0.0677, 0.6487, 0.3441], ["O", 0.6541, 0.8803, 0.8183], ["O", 0.9628, 0.4597, 0.3466], ["Ga", 0.6697, 0.0442, 0.8035], ["Ga", 0.2515, 0.8036, 0.9285], ["O", 0.4594, 0.8285, 0.9715], ["Ga", 0.4901, 0.383, 0.7011], ["Ga", 0.1892, 0.7074, 0.432], ["Ga", 0.9971, 0.5554, 0.216], ["O", 0.2398, 0.1708, 0.8308], ["O", 0.1642, 0.0681, 0.3504], ["O", 0.0305, 0.9316, 0.2078], ["Ga", 0.4823, 0.092, 0.6616], ["Ga", 0.3788, 0.5835, 0.844], ["O", 0.1923, 0.1067, 0.5943], ["O", 0.1708, 0.5764, 0.5208], ["O", 0.4493, 0.808, 0.5828], ["O", 0.8466, 0.5071, 0.1703], ["O", 0.5261, 0.1578, 0.3229], ["O", 0.0137, 0.4481, 0.6191], ["O", 0.9958, 0.3017, 0.9843], ["O", 0.8529, 0.2642, 0.595], ["O", 0.3357, 0.7556, 0.387], ["Al", 0.7378, 0.4429, 0.826], ["Ga", 0.1066, 0.9987, 0.4985], ["O", 0.082, 0.9355, 0.6719], ["O", 0.2975, 0.65, 0.9652], ["Ga", 0.0345, 0.8125, 0.7611], ["O", 0.2494, 0.9326, 0.014], ["Ga", 0.4196, 0.9639, 0.0665], ["O", 0.3402, 0.9501, 0.2144], ["Ga", 0.0329, 0.2205, 0.1137], ["Ga", 0.7667, 0.802, 0.8934], ["Ga", 0.813, 0.4117, 0.3004], ["Al", 0.9539, 0.3264, 0.6882], ["O", 0.6714, 0.6954, 0.9699], ["O", 0.944, 0.0483, 0.4691], ["O", 0.3302, 0.8498, 0.7931], ["O", 0.492, 0.406, 0.3369], ["O", 0.301, 0.2699, 0.4227], ["Al", 0.2177, 0.0778, 0.96], ["O", 0.6999, 0.319, 0.2223], ["Ga", 0.9884, 0.4526, 0.9239], ["O", 0.1078, 0.3042, 0.2271], ["Ga", 0.6073, 0.6338, 0.6641], ["Ga", 0.1209, 0.0861, 0.7424], ["Ga", 0.4753, 0.5517, 0.2433]]}, "run_times": ["r²SCAN and HSE06 on the channel's crystal in our DFT code (8 atoms): 46 s on 16 vCPUs (Intel Xeon).", "melt, quench and vibrations of the glass with PET-MAD, 6 runs (125 atoms): 2,249 to 2,821 s each on 4 vCPUs (AMD EPYC).", "r²SCAN relaxation of the glass in our DFT code, 6 runs (125 atoms): 115 to 425 s each on 16 vCPUs (AMD EPYC, Intel Xeon).", "levels of the glass in our DFT code, once with HSE06 and twice with dielectric-dependent PBE0, 6 runs (125 atoms): 427 to 849 s each on 16 vCPUs (AMD EPYC, Intel Xeon).", "melt and quench of the insulator on the channel with PET-MAD, 10 runs (250 atoms): 1,284 to 1,690 s each on 16 vCPUs (AMD EPYC).", "r²SCAN relaxation of the stack in our DFT code, 10 runs (250 atoms): 217 to 850 s each on 16 vCPUs (AMD EPYC, Intel Xeon)."]}